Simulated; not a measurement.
{"formula": "NaMgSb", "space_group": "P4/nmm", "property": "infrared spectrum", "method": {"name": "r²SCAN+rVV10, from the harmonic vibrations at Γ and the Born charges, with the response to a field in r²SCAN", "program": "dft", "known_error": "In our tests of r²SCAN on 200 measured infrared and Raman lines of 41 crystals, half of the frequencies were within 1.6% and nine in ten within 7%, soft ones worst, but no intensity was compared with a measurement."}, "notes": ["By symmetry, the optical modes are 2A1g + B1g + 3Eg, seen in Raman spectra alone; and 2A2u + 2Eu, seen in infrared spectra alone.", "Only a few kinds of bond are examined in naming a mode's motion, so it may also stretch others.", "The lines are at their harmonic, transverse frequencies. Stability away from Γ wasn't calculated. Intensities are areas, averaged over directions and for a mole of the formula as it's written. A relative one has the largest as 100, and is null where symmetry forbids the line. Brackets give the direction of the field that is absorbed. Only the main shares of the kinetic energy are given.", "The values leave out spin–orbit coupling.", "The remaining notes are on the crystal's structure and ground state.", "The gap in r²SCAN+rVV10 is typically 20 to 30% too narrow, by our tests.", "With spin–orbit coupling a gap in r²SCAN+rVV10 is usually too narrow, so it needn't be nearer the real one than the gap without."], "values": {"infrared_active_lines": 4, "strongest_line_cm-1": 204, "its_intensity_km_per_mol": 351, "total_intensity_km_per_mol": 658, "highest_polar_longitudinal_frequency_cm-1": 288, "lines": [{"frequency_cm-1": 83, "symmetry": "Eg", "relative_intensity": null, "raman_active": true, "kinetic_energy": "Sb 78%, Na 20%"}, {"frequency_cm-1": 90, "symmetry": "Eu (⊥ c)", "relative_intensity": 46, "raman_active": false, "kinetic_energy": "Na 86%"}, {"frequency_cm-1": 111, "symmetry": "Eg", "relative_intensity": null, "raman_active": true, "kinetic_energy": "Na 80%, Sb 18%"}, {"frequency_cm-1": 121, "symmetry": "A1g", "relative_intensity": null, "raman_active": true, "kinetic_energy": "Sb 90%"}, {"frequency_cm-1": 150, "symmetry": "A2u (∥ c)", "relative_intensity": 38, "raman_active": false, "kinetic_energy": "Na 82%, Sb 17%"}, {"frequency_cm-1": 161, "symmetry": "A1g", "relative_intensity": null, "raman_active": true, "kinetic_energy": "Na 90%"}, {"frequency_cm-1": 204, "symmetry": "Eu (⊥ c)", "relative_intensity": 100, "raman_active": false, "kinetic_energy": "Mg 84%, Sb 16%", "motion": "stretches Mg–Sb"}, {"frequency_cm-1": 204, "symmetry": "B1g", "relative_intensity": null, "raman_active": true, "kinetic_energy": "Mg 100%", "motion": "stretches Mg–Sb"}, {"frequency_cm-1": 258, "symmetry": "Eg", "relative_intensity": null, "raman_active": true, "kinetic_energy": "Mg 97%", "motion": "stretches Mg–Sb"}, {"frequency_cm-1": 285, "symmetry": "A2u (∥ c)", "relative_intensity": 4, "raman_active": false, "kinetic_energy": "Mg 85%", "motion": "stretches Mg–Sb"}]}, "structure": {"origin_choice": 2, "cell": {"a": 4.624, "c": 7.598}, "sites": [["Na", "2c", 0.25, 0.25, 0.3586], ["Mg", "2a", 0.75, 0.25, 0], ["Sb", "2c", 0.25, 0.25, 0.7736]], "relaxed_in": "r²SCAN+rVV10", "starting_structure": "a measured one from the Crystallography Open Database"}, "ground_state": {"method": "r²SCAN+rVV10", "program": "dft", "energy_above_hull_meV_per_atom": 0, "magnetic_order": "none"}, "notes_on_the_results": {"notes": ["The Born charges, as means over directions and each element's atoms, are 1.32 for Na, 1.36 for Mg and −2.69 for Sb. A line's dipole needn't follow from the mean Born charges, since their principal values run from 0.62 to 1.74 for Mg."]}, "run_times": {"this_property": ["r²SCAN+rVV10 finite-difference Γ-point phonons with their ground state (6 atoms, 96 k-points): 17 s on 16 vCPUs (Intel Xeon).", "r²SCAN DFPT permittivity and Born charges with their ground state (6 atoms, 96 k-points, 486-point k-mesh for the density and further k-points of its own for the field's response): 71 s on 4 vCPUs (AMD EPYC).", "Together these used 9.3 vCPU-minutes."]}}